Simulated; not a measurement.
{"formula": "CrPt3", "space_group": "Pm-3m", "property": "formation and cohesive energy", "units": {"formation energy": "eV per atom", "cohesive energy": "eV per atom"}, "notes": ["The measured volume is a single paper's, mostly at room temperature, and other papers' can differ from it by 1 or 2%.", "These energies are for 0 K, without zero-point motion, and without spin–orbit coupling unless their method names it.", "The starting structure is a measured one from the Crystallography Open Database, with 4 atoms in the primitive cell.", "Each ground state has the lowest of a few collinear magnetic orders, which needn't be the real crystal's.", "A method without structure_from relaxed the crystal itself. Its time sums all of its runs on this crystal, with any search of magnetic orders. A method with structure_from starts from that ground state, whose runs its time leaves out, and so does one with relaxed_again_from, which then relaxes the crystal by its own method. Runs on elements and free atoms, which many crystals share, are mostly left out too. Machines differ, so like runs' times can differ severalfold. K-points are counted before symmetry."], "calculated": {"learned potentials": [{"method": "MACE-MPA-0 (a learned potential that was trained on PBE), at its own relaxed structure and not DFT's", "program": "UPET 0.3.1; MACE 0.3.16; ASE 3.30", "values": {"formation energy": -0.264}, "vCPU_hours": 0.24, "longest_run": "The learned potentials MACE-MPA-0, PET-MAD, PET-OMat and PET-OMATPES, relaxation in each (1 atom): 28 s on 4 vCPUs (AMD EPYC)", "time_is_shared_with": ["PET-OMATPES", "PET-OMat"]}, {"method": "PET-OMat (a learned potential that was trained on PBE), at its own relaxed structure and not DFT's", "program": "UPET 0.3.1; MACE 0.3.16; ASE 3.30", "values": {"formation energy": -0.258}, "vCPU_hours": 0.24, "longest_run": "The learned potentials MACE-MPA-0, PET-MAD, PET-OMat and PET-OMATPES, relaxation in each (1 atom): 28 s on 4 vCPUs (AMD EPYC)", "time_is_shared_with": ["PET-OMATPES", "MACE-MPA-0"]}, {"method": "PET-OMATPES (a learned potential that was trained on r²SCAN), at its own relaxed structure and not DFT's", "program": "UPET 0.3.1; MACE 0.3.16; ASE 3.30", "notes": ["In our tests against r²SCAN, PET-OMATPES's formation energies were typically 0.2 eV too low for each Cr (with a scatter of 0.15)."], "values": {"formation energy": -0.407}, "vCPU_hours": 0.24, "longest_run": "The learned potentials MACE-MPA-0, PET-MAD, PET-OMat and PET-OMATPES, relaxation in each (1 atom): 28 s on 4 vCPUs (AMD EPYC)", "time_is_shared_with": ["PET-OMat", "MACE-MPA-0"]}], "the local density approximation": [{"method": "LDA", "program": "our DFT code", "notes": ["Its PAW files were made for PBE, and in tests two programs' LDA formation energies typically differed by 0.01 eV per atom, and by 0.02 in oxides."], "values": {"formation energy": -0.194}, "volume_above_measured_percent": -3.1, "magnetic_order": "ferromagnetic", "vCPU_hours": 0.44, "longest_run": "Our DFT code, LDA single point (16 atoms, 392 k-points, spin-polarised): 40 s on 4 vCPUs (Intel Xeon)"}], "GGAs": [{"method": "AM05", "program": "VASP 6.6.1", "values": {"formation energy": -0.225}, "volume_above_measured_percent": -1.5, "magnetic_order": "ferromagnetic"}, {"method": "BLYP", "program": "our DFT code", "values": {"formation energy": -0.256}, "volume_above_measured_percent": 9.2, "magnetic_order": "ferromagnetic", "vCPU_hours": 0.81, "longest_run": "Our DFT code, BLYP relaxation (8 atoms, 7×7×7 k-mesh, spin-polarised, 4 steps): 43 s on 16 vCPUs (AMD EPYC)"}, {"method": "PBE", "program": "VASP 6.6.1", "values": {"formation energy": -0.251}, "volume_above_measured_percent": 3.3, "magnetic_order": "ferromagnetic"}, {"method": "PBE", "program": "our DFT code", "values": {"formation energy": -0.252}, "volume_above_measured_percent": 3.2, "magnetic_order": "ferromagnetic", "vCPU_hours": 0.62, "longest_run": "Our DFT code, PBE relaxation (4 atoms, 3,456 k-points, spin-polarised, 4 steps): 44 s on 4 vCPUs (Intel Xeon)"}, {"method": "PBEsol", "program": "our DFT code", "values": {"formation energy": -0.233}, "volume_above_measured_percent": -0.9, "magnetic_order": "ferromagnetic", "vCPU_hours": 0.52, "longest_run": "Our DFT code, PBEsol single point (16 atoms, 392 k-points, spin-polarised): 1.8 min on 4 vCPUs (Intel Xeon)"}, {"method": "PBEsol", "program": "VASP 6.6.1", "values": {"formation energy": -0.233}, "volume_above_measured_percent": -0.8, "magnetic_order": "ferromagnetic"}, {"method": "revPBE", "program": "our DFT code", "values": {"formation energy": -0.269}, "volume_above_measured_percent": 4.7, "magnetic_order": "ferromagnetic", "vCPU_hours": 0.78, "longest_run": "Our DFT code, revPBE relaxation (8 atoms, 7×7×7 k-mesh, spin-polarised, 4 steps): 72 s on 16 vCPUs (Intel Xeon)"}, {"method": "RPBE", "program": "our DFT code", "values": {"formation energy": -0.274}, "volume_above_measured_percent": 5.3, "magnetic_order": "ferromagnetic", "vCPU_hours": 0.81, "longest_run": "Our DFT code, RPBE single point (16 atoms, 864 k-points, spin-polarised): 36 s on 16 vCPUs (Intel Xeon)"}], "GGAs with dispersion forces": [{"method": "BEEF-vdW", "program": "VASP 6.6.1", "values": {"formation energy": -0.248}, "volume_above_measured_percent": 6.4, "magnetic_order": "antiferromagnetic", "notes_on_the_results": {"notes": ["Its formation energy is from antiferromagnetic bcc Cr (space group Im-3m) and fcc Pt (space group Fm-3m, ferromagnetic in BEEF-vdW, unlike the real metal)."]}}, {"method": "optB86b-vdW", "program": "VASP 6.6.1", "values": {"formation energy": -0.241}, "volume_above_measured_percent": 1.4, "magnetic_order": "ferromagnetic"}, {"method": "optB88-vdW", "program": "VASP 6.6.1", "values": {"formation energy": -0.246}, "volume_above_measured_percent": 3.6, "magnetic_order": "ferromagnetic"}, {"method": "PBE+D3", "program": "our DFT code", "values": {"formation energy": -0.236}, "volume_above_measured_percent": 0.0, "magnetic_order": "ferromagnetic", "vCPU_hours": 0.74, "longest_run": "Our DFT code, PBE+D3 single point (16 atoms, 864 k-points, spin-polarised): 46 s on 16 vCPUs (AMD EPYC)"}, {"method": "rev-vdW-DF2", "program": "VASP 6.6.1", "values": {"formation energy": -0.238}, "volume_above_measured_percent": 1.6, "magnetic_order": "ferromagnetic"}, {"method": "revPBE+D3", "program": "our DFT code", "values": {"formation energy": -0.238}, "volume_above_measured_percent": -1.5, "magnetic_order": "ferromagnetic", "vCPU_hours": 0.65, "longest_run": "Our DFT code, revPBE+D3 single point (16 atoms, 864 k-points, spin-polarised): 46 s on 16 vCPUs (Intel Xeon)"}, {"method": "rVV10", "program": "VASP 6.6.1", "values": {"formation energy": -0.204}, "volume_above_measured_percent": 6.4, "magnetic_order": "ferromagnetic"}, {"method": "vdW-DF-cx", "program": "VASP 6.6.1", "values": {"formation energy": -0.24}, "volume_above_measured_percent": 0.0, "magnetic_order": "ferromagnetic"}, {"method": "vdW-DF2", "program": "VASP 6.6.1", "values": {"formation energy": -0.225}, "volume_above_measured_percent": 14.8, "magnetic_order": "antiferromagnetic"}, {"method": "vdW-DF3-opt2", "program": "VASP 6.6.1", "values": {"formation energy": -0.234}, "volume_above_measured_percent": 1.3, "magnetic_order": "ferromagnetic"}, {"method": "BEEF-vdW, with its ensemble's spread", "program": "VASP 6.6.1", "relaxed_again_from": "r²SCAN", "magnetic_order_of_its_ground_state": "antiferromagnetic, undecided", "uncertainty_of_the_calculation": {"formation energy": 0.11}, "values": {"formation energy": -0.244}}], "meta-GGAs": [{"method": "LAK", "program": "VASP 6.6.1", "values": {"formation energy": -0.292}, "volume_above_measured_percent": 6.6, "magnetic_order": "antiferromagnetic", "notes_on_the_results": {"notes": ["Its formation energy is from antiferromagnetic bcc Cr (space group Im-3m) and fcc Pt (space group Fm-3m, ferromagnetic in LAK, unlike the real metal)."]}}, {"method": "MS2", "program": "VASP 6.6.1", "notes": ["In our tests on magnetic metals, MS2's runs in VASP on one structure settled in states up to 0.17 eV per atom apart."], "values": {"formation energy": -0.303}, "volume_above_measured_percent": -0.9, "magnetic_order": "ferromagnetic"}, {"method": "revTPSS", "program": "VASP 6.6.1", "notes": ["In our tests this functional took one or more elements, which it isn't run on, to energies that seem too low by over 0.1 eV per atom. A compound could do the same."], "values": {"formation energy": -0.251}, "volume_above_measured_percent": -0.6, "magnetic_order": "ferromagnetic"}, {"method": "r²SCAN", "program": "our DFT code", "values": {"formation energy": -0.335, "cohesive energy": 5.47}, "volume_above_measured_percent": 2.1, "magnetic_order": "antiferromagnetic, undecided", "vCPU_hours": 1.4, "longest_run": "Our DFT code, r²SCAN single point with band energies (16 atoms, 864 k-points, bands at 111 k-points, spin-polarised): 75 s on 16 vCPUs (Intel Xeon)"}, {"method": "r²SCAN", "program": "VASP 6.6.1", "values": {"formation energy": -0.339, "cohesive energy": 5.45}, "volume_above_measured_percent": 2.6, "magnetic_order": "antiferromagnetic"}, {"method": "r²SCAN", "program": "ABINIT 10.8.3", "values": {"formation energy": -0.338}, "volume_above_measured_percent": 3.3, "magnetic_order": "antiferromagnetic"}, {"method": "r²SCAN+D3", "program": "our DFT code", "values": {"formation energy": -0.331}, "volume_above_measured_percent": 0.3, "magnetic_order": "ferromagnetic, undecided", "vCPU_hours": 1.1, "longest_run": "Our DFT code, r²SCAN+D3 relaxation (8 atoms, 7×7×7 k-mesh, spin-polarised, 5 steps): 89 s on 16 vCPUs (Intel Xeon)"}, {"method": "r²SCAN+D4", "program": "our DFT code", "values": {"formation energy": -0.333}, "volume_above_measured_percent": 1.2, "magnetic_order": "antiferromagnetic, undecided", "vCPU_hours": 1.3, "longest_run": "Our DFT code, r²SCAN+D4 relaxation (8 atoms, 7×7×7 k-mesh, spin-polarised, 5 steps): 95 s on 16 vCPUs (Intel Xeon)"}, {"method": "r²SCAN+rVV10", "program": "our DFT code", "values": {"formation energy": -0.33, "cohesive energy": 5.86}, "volume_above_measured_percent": 0.6, "magnetic_order": "ferromagnetic, undecided", "vCPU_hours": 1.1, "longest_run": "Our DFT code, r²SCAN+rVV10 relaxation (8 atoms, 7×7×7 k-mesh, spin-polarised, 5 steps): 57 s on 16 vCPUs (AMD EPYC)"}, {"method": "SCAN", "program": "VASP 6.6.1", "values": {"formation energy": -0.397}, "volume_above_measured_percent": -0.8, "magnetic_order": "ferromagnetic", "notes_on_the_results": {"notes": ["Its formation energy is from antiferromagnetic bcc Cr (space group Im-3m) and fcc Pt (space group Fm-3m, ferromagnetic in SCAN, unlike the real metal)."]}}, {"method": "r²SCAN+rVV10, corrected for spin–orbit coupling", "program": "our DFT code", "structure_from": "r²SCAN+rVV10", "spin_orbit_shift_from": {"formation energy": "r²SCAN+rVV10+SOC in our DFT code", "cohesive energy": "r²SCAN+rVV10+SOC in our DFT code"}, "values": {"formation energy": -0.318, "cohesive energy": 5.45}, "vCPU_hours": 0.48, "longest_run": "Our DFT code, r²SCAN+rVV10+SOC single point with density of states (4 atoms, 2,916 k-points): 1.8 min on 16 vCPUs (Intel Xeon)"}, {"method": "r²SCAN, corrected for spin–orbit coupling", "program": "our DFT code", "structure_from": "r²SCAN", "spin_orbit_shift_from": {"formation energy": "r²SCAN+SOC in our DFT code", "cohesive energy": "r²SCAN+SOC in our DFT code"}, "values": {"formation energy": -0.32, "cohesive energy": 5.05}, "vCPU_hours": 1.2, "longest_run": "Our DFT code, r²SCAN+SOC single point with density of states (16 atoms, 98 k-points, 784-point k-mesh for the density of states): 4.4 min on 16 vCPUs (AMD EPYC)"}], "hybrid functionals": [{"method": "B3LYP", "program": "our DFT code", "values": {"formation energy": -0.343}, "volume_above_measured_percent": 8.3, "magnetic_order": "antiferromagnetic", "vCPU_hours": 39, "longest_run": "Our DFT code, B3LYP relaxation (16 atoms, 128 k-points, spin-polarised, 6 steps): 24 min on 32 vCPUs (AMD EPYC)", "notes_on_the_results": {"notes": ["Its formation energy is from antiferromagnetic bcc Cr (space group Im-3m) and fcc Pt (space group Fm-3m, ferromagnetic in the lowest state that our search found in B3LYP, unlike the real metal)."]}}, {"method": "HSE06", "program": "our DFT code", "values": {"formation energy": -0.336}, "volume_above_measured_percent": 2.7, "magnetic_order": "antiferromagnetic", "vCPU_hours": 43, "longest_run": "Our DFT code, HSE06 relaxation (16 atoms, 128 k-points, spin-polarised, 5 steps): 41 min on 32 vCPUs (Intel Xeon)", "notes_on_the_results": {"notes": ["Its formation energy is from antiferromagnetic bcc Cr (space group Im-3m) and fcc Pt (space group Fm-3m, ferromagnetic in the lowest state that our search found in HSE06, unlike the real metal; the moments lower it by about 40 meV per atom)."]}}, {"method": "HSE06+D3", "program": "our DFT code", "values": {"formation energy": -0.328}, "volume_above_measured_percent": -1.6, "magnetic_order": "antiferromagnetic, undecided", "vCPU_hours": 32, "longest_run": "Our DFT code, HSE06+D3 relaxation (16 atoms, 128 k-points, spin-polarised, 5 steps): 28 min on 32 vCPUs (AMD EPYC)", "notes_on_the_results": {"notes": ["Its formation energy is from antiferromagnetic bcc Cr (space group Im-3m) and fcc Pt (space group Fm-3m, ferromagnetic in the lowest state that our search found in HSE06+D3, unlike the real metal; the moments lower it by about 40 meV per atom)."]}}, {"method": "HSEsol", "program": "our DFT code", "values": {"formation energy": -0.335}, "volume_above_measured_percent": -0.1, "magnetic_order": "antiferromagnetic, undecided", "vCPU_hours": 70, "longest_run": "Our DFT code, HSEsol relaxation (16 atoms, 128 k-points, spin-polarised, 5 steps): 95 min on 32 vCPUs (Intel Xeon)", "notes_on_the_results": {"notes": ["Its formation energy is from antiferromagnetic bcc Cr (space group Im-3m) and fcc Pt (space group Fm-3m, ferromagnetic in the lowest state that our search found in HSEsol, unlike the real metal)."]}}, {"method": "PBE0", "program": "our DFT code", "values": {"formation energy": -0.336}, "volume_above_measured_percent": 2.9, "magnetic_order": "antiferromagnetic", "vCPU_hours": 45, "longest_run": "Our DFT code, PBE0 relaxation (16 atoms, 128 k-points, spin-polarised, 5 steps): 38 min on 32 vCPUs (AMD EPYC)", "notes_on_the_results": {"notes": ["Its formation energy is from antiferromagnetic bcc Cr (space group Im-3m) and fcc Pt (space group Fm-3m, ferromagnetic in the lowest state that our search found in PBE0, unlike the real metal)."]}}, {"method": "r²SCAN0", "program": "our DFT code", "values": {"formation energy": -0.379}, "volume_above_measured_percent": 2.2, "magnetic_order": "antiferromagnetic", "vCPU_hours": 52, "longest_run": "Our DFT code, r²SCAN0 relaxation (16 atoms, 128 k-points, spin-polarised, 5 steps): 60 min on 32 vCPUs (Intel Xeon)", "notes_on_the_results": {"notes": ["Its formation energy is from antiferromagnetic bcc Cr (space group Im-3m) and fcc Pt (space group Fm-3m, ferromagnetic in the lowest state that our search found in r²SCAN0, unlike the real metal)."]}}, {"method": "r²SCANh", "program": "our DFT code", "values": {"formation energy": -0.343}, "volume_above_measured_percent": 1.8, "magnetic_order": "antiferromagnetic, undecided", "vCPU_hours": 27, "longest_run": "Our DFT code, r²SCANh relaxation (16 atoms, 128 k-points, spin-polarised, 4 steps): 28 min on 32 vCPUs (Intel Xeon)", "notes_on_the_results": {"notes": ["Its formation energy is from antiferromagnetic bcc Cr (space group Im-3m) and fcc Pt (space group Fm-3m, ferromagnetic in the lowest state that our search found in r²SCANh, unlike the real metal)."]}}, {"method": "HSE06, corrected for spin–orbit coupling", "program": "our DFT code", "structure_from": "HSE06", "spin_orbit_shift_from": {"formation energy": "r²SCAN+SOC in our DFT code"}, "values": {"formation energy": -0.321}, "vCPU_hours": 2.2, "longest_run": "Our DFT code, r²SCAN+SOC single point with density of states (16 atoms, 98 k-points, 784-point k-mesh for the density of states): 8.2 min on 16 vCPUs (Intel Xeon)", "notes_on_the_results": {"notes": ["Its formation energy is from antiferromagnetic bcc Cr (space group Im-3m) and fcc Pt (space group Fm-3m, ferromagnetic in the lowest state that our search found in HSE06, unlike the real metal; the moments lower it by about 40 meV per atom)."]}}], "the RPA": [{"method": "RPA", "program": "VASP 6.6.1", "structure_from": "r²SCAN", "magnetic_order_of_its_ground_state": "antiferromagnetic, undecided", "uncertainty_of_the_calculation": {"formation energy": 0.04, "cohesive energy": 0.2}, "notes": ["In our two tests on magnetic alloys the RPA was no surer than r²SCAN.", "The RPA's orbitals, r²SCAN's and not PBEsol's, were chosen here partly because they matched measured energies and volumes slightly better, in tests that may have included this crystal."], "values": {"formation energy": -0.33, "cohesive energy": 5.42}}]}, "without_a_value": [{"methods": ["PBE+U in our DFT code"], "why": "Our set-up doesn't run it: PBE+U's Hubbard U and elements' energies were fitted to oxides, and don't hold in an alloy."}, {"methods": ["r²SCAN-L in VASP"], "why": "It gave no result. It was stopped before it finished."}, {"methods": ["AFQMC on cohesion, on r²SCAN in our DFT code"], "why": "Our set-up doesn't run it: As it's set up here, AFQMC walks closed shells at one k-point, so it takes only an insulator without moments, and this crystal isn't one."}, {"methods": ["diffusion Monte Carlo on cohesion, on r²SCAN in our DFT code"], "why": "Our set-up doesn't run it: As it's set up here, diffusion Monte Carlo takes only an insulator without moments, and this crystal isn't one."}]}